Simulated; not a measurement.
{"formula": "Ca2GeSe3", "space_group": "Immm", "property": "phonon spectrum", "method": {"name": "harmonic phonons by finite displacements in r²SCAN+rVV10", "program": "Our DFT code for the forces and phonopy 4.13 for the interpolation, with our own scripts for the force constants and sums", "known_error": "In our tests of r²SCAN, 11 of 136 crystals with a measured structure had an imaginary mode, and in 7 crystals whose lowest mode was at 20i to 73i cm⁻¹, VASP's lay within 9 cm⁻¹ of it."}, "notes": ["The force constants are from frozen waves at 5 distinct wavevectors, on a superlattice that is at least 8 Å across.", "The LO–TO splitting is from Born charges and ε∞ found by perturbation theory in our DFT code with r²SCAN.", "The optical frequencies at Γ are without the shift of the longitudinal modes.", "The zone's boundary is listed only where a wave doubles the cell.", "The dispersion's lines are in the reciprocal axes of the conventional cell, and run from Γ up to the wave that doubles the primitive cell. A point with * is interpolated, which is least sure for the lowest branches, and can make a real mode imaginary. At ζ = 0 the longitudinal modes have their shift for that direction. On a superlattice under 10 Å across, a low mode with * can be off by half or more, as one was in our test of HfVGe.", "A negative frequency is an imaginary one.", "Wavevectors q are in the reciprocal axes of the conventional cell.", "The remaining notes are on the crystal's structure and ground state.", "The gap in r²SCAN+rVV10 is typically 20 to 30% too narrow, by our tests."], "caution": "Some of these results are doubtful; see the notes after them.", "structure": {"cell": {"a": 4.121, "b": 5.812, "c": 12.395}, "sites": [["Ca", "4i", 0, 0, 0.3336], ["Ge", "2a", 0, 0, 0], ["Se", "2d", 0.5, 0, 0.5], ["Se", "4j", 0.5, 0, 0.1613]], "relaxed_in": "r²SCAN+rVV10", "starting_structure": "a calculated one from the Alexandria database"}, "values": {"has_imaginary_modes": true, "most_imaginary_frequency_cm-1": -119, "most_imaginary_at": "Γ", "highest_frequency_cm-1": 256, "optical_frequencies_at_gamma_cm-1": [-119, -53, 93, 107, 112, 113, 117, 142, 142, 172, 190, 201, 211, 213, 222], "highest_longitudinal_frequency_at_gamma_cm-1": 256, "frequencies_at_zone_boundary_cm-1": {"q = (0, 0, 1)": [-118, -46, 60, 61, 76, 77, 101, 102, 109, 112, 123, 152, 168, 196, 212, 223, 226, 245], "q = (1/2, 0, 1/2)": [-116, -43, 70, 76, 82, 85, 95, 112, 113, 124, 133, 150, 174, 200, 214, 216, 216, 218], "q = (0, 1/2, 1/2)": [-30, 73, 76, 78, 87, 103, 113, 117, 127, 138, 157, 161, 167, 187, 194, 208, 240, 240], "q = (1/2, 1/2, 0)": [-26, 92, 96, 103, 106, 115, 115, 116, 126, 135, 154, 160, 170, 189, 192, 203, 221, 242]}, "dispersion_cm-1": {"(ζ, 0, 0)": {"ζ = 0": [-119, 0, 0, 0, 86, 93, 107, 112, 117, 126, 141, 142, 172, 201, 211, 213, 222, 249], "ζ = 1/4*": [-118, 41, 48, 83, 86, 99, 103, 109, 113, 118, 124, 130, 176, 202, 204, 214, 220, 243], "ζ = 1/2*": [-116, -40, 71, 80, 86, 90, 91, 100, 121, 124, 128, 153, 169, 202, 210, 216, 216, 222], "ζ = 3/4*": [-117, 62, 64, 66, 67, 83, 89, 105, 111, 118, 147, 154, 192, 195, 205, 213, 213, 221], "ζ = 1": [-118, -46, 60, 61, 76, 77, 101, 102, 109, 112, 123, 152, 168, 196, 212, 223, 226, 245]}, "(0, ζ, 0)": {"ζ = 0": [-53, 0, 0, 0, 79, 93, 107, 112, 113, 117, 141, 142, 172, 190, 201, 211, 222, 244], "ζ = 1/4*": [-45, 31, 32, 73, 99, 102, 112, 115, 116, 135, 143, 145, 172, 191, 200, 215, 227, 238], "ζ = 1/2*": [-33, 56, 57, 93, 108, 110, 112, 117, 123, 137, 155, 156, 171, 190, 192, 204, 239, 242], "ζ = 3/4*": [-41, -38, 71, 72, 88, 91, 104, 104, 123, 125, 139, 143, 169, 191, 195, 204, 245, 249], "ζ = 1": [-118, -46, 60, 61, 76, 77, 101, 102, 109, 112, 123, 152, 168, 196, 212, 223, 226, 245]}, "(0, 0, ζ)": {"ζ = 0": [-119, -53, 0, 0, 0, 93, 107, 113, 117, 141, 142, 154, 172, 190, 211, 213, 222, 256], "ζ = 1/4*": [-119, -51, 17, 26, 32, 89, 103, 108, 122, 125, 149, 157, 169, 192, 212, 213, 222, 255], "ζ = 1/2*": [-118, -48, 32, 53, 63, 82, 90, 101, 110, 127, 144, 160, 166, 194, 212, 216, 222, 252], "ζ = 3/4*": [-118, -46, 47, 72, 78, 82, 83, 91, 111, 118, 134, 155, 167, 196, 212, 222, 223, 248], "ζ = 1": [-118, -46, 60, 61, 76, 77, 101, 102, 109, 112, 123, 152, 168, 196, 212, 223, 226, 245]}}, "density_of_states": {"bin_width_cm-1": 20, "percent_of_modes": [0, 2, 3, 7, 13, 16, 12, 8, 5, 7, 11, 8, 2], "percent_imaginary": 5.7}, "mean_frequency_cm-1": null, "zero_point_energy_meV_per_atom": null, "vibrational_entropy_J_per_K_mol_atoms": null, "isochoric_heat_capacity_J_per_K_mol_atoms": null}, "ground_state": {"method": "r²SCAN+rVV10", "program": "our DFT code", "energy_above_hull_meV_per_atom": 68, "magnetic_order": "none"}, "notes_on_the_results": {"notes": ["There are imaginary modes at 5 of the 5 wavevectors that were calculated. The lowest calculated mode is 119i cm⁻¹ at Γ. It has 52% of its kinetic energy on Ge and 48% on Se, and moves the atoms mostly along b. So the crystal would distort at 0 K, unless zero-point motion prevents it. Heat can make such a structure stable, which harmonic phonons can't show.", "The sums over the modes don't count as values, since they need every mode to be real. With every imaginary mode, which is 5.7% of all, taken as a real one of the same size, the sums over the zone give a mean frequency of 136 cm⁻¹, a zero-point energy of 25.3 meV per atom, and at 298 K an entropy of 38.8 and a heat capacity of 23.9 J/(K·mol of atoms)."]}, "run_times": {"this_property": ["Our DFT code, r²SCAN+rVV10 single point, 9 runs (6 atoms, 192 k-points): 14 to 30 s each on 4 vCPUs (AMD EPYC), summing to 3.8 min.", "Our DFT code, r²SCAN+rVV10 single point, 23 runs (12 atoms, 96 k-points): 10 to 16 s each on 16 vCPUs (AMD EPYC), summing to 5.2 min.", "Our DFT code, r²SCAN DFPT permittivity and Born charges with their ground state (6 atoms, 120 k-points, 540-point k-mesh for the density and further k-points of its own for the field's response): 34 s on 16 vCPUs (AMD EPYC).", "phonopy, phonon spectrum and thermal properties from given force constants (6 atoms): 3 s on 4 vCPUs (AMD EPYC).", "phonopy, phonon density of states from given force constants (6 atoms): 2 s on 4 vCPUs (AMD EPYC).", "phonopy, phonon dispersion from given force constants (6 atoms): 2 s on 4 vCPUs (AMD EPYC).", "Together these used 1.8 vCPU-hours."]}}